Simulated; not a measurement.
{"material": "TiN(001) on Mo₂N(100) (anti-anatase structure)", "family": "metal films on conducting carbides and nitrides", "design": {"metal": "TiN(001)", "substrate": "Mo2N(100)"}, "interface": "TiN(001) on Mo₂N(100) (anti-anatase structure)", "metal_structure": "rock salt", "model": "A clean film on a clean face, at 0 K. It is strained to a common cell with at least six of its atoms to a layer, and never to a smaller one or a multiple of that, even where the two lattices match, so it usually meets the face at many different sites. The work of adhesion is the work to part them, or twice the metal's surface energy if that is less. The contact angle follows from it by the Young–Dupré equation.", "method": "r²SCAN+rVV10 with PAW at 450 eV, in the DFT code. The learned potential PET-MAD searched for the face's reconstruction and the film's placing, and DFT relaxed the lowest that it found, with the ceramic's lower half held and the film's outer layers rigid. There is no dipole correction. The metal's surface energy is for the film's own strain, by r²SCAN+rVV10, with its own PAW datasets and a smooth cutoff centred on 510 eV. The crystal was strained in the plane as the film is, and its planes' spacing was relaxed. A slab of eight such planes, with one cell in the plane and so no room to reconstruct, was relaxed, and counted from that crystal. With no strain that method gives 1.77 J/m², against 1.78 at 450 eV in the DFT code. Each material's crystal, the ceramic's surface energy and an insulator's band edges were calculated once beforehand, and aren't among this design's timed runs. The crystals and edges are from the DFT code, and a surface energy whose method isn't given above is from the DFT code.", "check_against_measurements": {"summary": "The work of adhesion was compared with published wetting, mostly read at second hand (Samsonov 1980, Xiao 1996, Nicholas 1998, Frage 2002, and others). Nearly all is of liquid drops, whose works were divided by 0.78, the median ratio of the liquids' measured tensions to the calculated surface energies. Only six pairs on these crystals were scored, too few for a verdict. Changes between Ag, Cu, Co and Ni on TiN were 0.89 J/m² off, against 1.68 for predicting none. The one change of substrate was 2.7 J/m² off, against a single doubtful angle for Co on ZrN, so the least change is supported only for a change of metal. On TiN and TiC, Ag, Cu, Co and Sn came out 0.5 to 1.2 J/m² too high. Pairs that reacted in the laboratory or were disputed were left out, though some are allowed here, such as Co on TiC. The angle was not scored, and the height is unchecked. Those six are all on the rock salt structure. Two that were found later, Cu on Mo₂C and Ag on Ti₂SnC, were missed by 0.1 and 0.2 J/m². The second was calculated to wet fully, so its value is just twice silver's surface energy. The other structures are unchecked, as are films of Sb, Bi and compounds.", "properties": {"work of adhesion": {"bar": "missed, with an error in a change of 1.30 J/m² where at most 0.45 was allowed, on 4 independent changes where 8 were needed", "least_change_taken_as_resolved": "1.5 J/m²"}}}, "warnings": ["The film is perfectly ordered, and none of its elements is let gather at a face. Its contact angle is only formal."], "caution": "Some of these results are doubtful; see the notes after them.", "work_of_adhesion_J_per_m2": 3.14, "work_to_part_J_per_m2": 3.82, "work_to_part_before_sides_relax_J_per_m2": 4.67, "work_to_part_by_PET_MAD_J_per_m2": 2.93, "given_back_as_sides_relax_J_per_m2": {"film": 0.48, "ceramic": 0.36}, "contact_angle_degrees": 0, "metal_surface_energy_J_per_m2": 1.57, "ceramic_surface_energy_mean_of_both_faces_J_per_m2": 2.39, "first_layer_above_highest_ceramic_atom_angstrom": 2.13, "first_layer_to_nearest_ceramic_atom": {"N–Mo": {"least_angstrom": 2.19, "mean_angstrom": 2.2, "film_atoms": 4, "film_atoms_near_the_least": 4, "near_means_within_angstrom": 0.35}, "N–N": {"least_angstrom": 2.89, "mean_angstrom": 2.94, "film_atoms": 4, "film_atoms_near_the_least": 4, "near_means_within_angstrom": 0.35}, "Ti–Mo": {"least_angstrom": 2.8, "mean_angstrom": 2.87, "film_atoms": 4, "film_atoms_near_the_least": 4, "near_means_within_angstrom": 0.35}, "Ti–N": {"least_angstrom": 2.1, "mean_angstrom": 2.85, "film_atoms": 4, "film_atoms_near_the_least": 2, "near_means_within_angstrom": 0.35}}, "in_the_top_angstrom_of_a_cell_of_the_bare_face": "2 N and 4 Mo", "area_angstrom2": 33.6, "film_principal_strains": [0.0053, -0.0647], "angle_as_laid_between_film_shortest_in_plane_bond_and_face_shortest_repeat_degrees": 0.0, "k_mesh": [6, 3, 1], "crystals": ["Mo₂N is indexed in I41/amd, with a = 4.248 Å, c = 7.903 Å, as DFT relaxed it. It started from the Crystallography Open Database's entry 1541975, which PET-MAD relaxed first."], "structure_relaxed_by_PET_MAD": {"cell_angstrom": [[4.248, 0.0, 0.0], [0.0, 7.903, 0.0], [0.0, 0.0, 26.064]], "elements": ["Mo", "Mo", "Mo", "Mo", "N", "N", "Mo", "Mo", "Mo", "Mo", "N", "N", "Mo", "Mo", "Mo", "Mo", "N", "N", "Mo", "Mo", "Mo", "Mo", "N", "N", "Ti", "Ti", "Ti", "Ti", "N", "N", "N", "N", "Ti", "Ti", "Ti", "Ti", "N", "N", "N", "N", "Ti", "Ti", "Ti", "Ti", "N", "N", "N", "N", "Ti", "Ti", "Ti", "Ti", "N", "N", "N", "N"], "positions_angstrom": [[2.125, 0.014, 5.732], [2.125, 4.14, 5.71], [0.0, 1.969, 5.732], [0.001, 5.746, 5.711], [2.124, 2.104, 5.5], [0.001, 7.781, 5.5], [0.0, 3.841, 7.729], [0.0, 0.11, 7.729], [2.124, 6.038, 7.729], [2.124, 1.866, 7.729], [0.0, 5.928, 7.729], [2.124, 3.952, 7.729], [2.124, 7.753, 9.896], [2.123, 4.047, 9.928], [0.002, 2.142, 9.899], [0.0, 5.849, 9.93], [2.124, 1.938, 9.838], [-0.003, 0.052, 9.837], [-0.002, 3.783, 11.922], [-0.002, 0.068, 11.99], [2.124, 6.108, 11.922], [2.121, 1.915, 11.993], [-0.001, 5.886, 12.031], [2.121, 4.003, 12.03], [-0.001, 1.96, 14.091], [2.122, 0.022, 14.091], [-0.002, 5.945, 14.155], [2.122, 3.939, 14.153], [-0.002, -0.005, 14.176], [2.123, 5.928, 14.137], [-0.001, 3.955, 14.137], [2.123, 1.984, 14.178], [2.122, 1.979, 16.33], [-0.002, 0.004, 16.329], [2.122, 5.935, 16.331], [-0.002, 3.951, 16.333], [-0.001, 1.978, 16.272], [2.123, 0.004, 16.27], [-0.001, 5.931, 16.274], [2.123, 3.955, 16.274], [-0.001, 1.979, 18.452], [2.123, 0.004, 18.452], [-0.001, 5.931, 18.452], [2.123, 3.955, 18.452], [-0.001, 0.004, 18.452], [2.123, 5.931, 18.452], [-0.001, 3.955, 18.452], [2.123, 1.98, 18.452], [2.123, 1.979, 20.564], [-0.001, 0.004, 20.564], [2.123, 5.931, 20.564], [-0.001, 3.955, 20.564], [-0.001, 1.979, 20.564], [2.123, 0.004, 20.564], [-0.001, 5.931, 20.564], [2.123, 3.955, 20.564]]}, "structure_relaxed_by_DFT": {"cell_angstrom": [[4.248, 0.0, 0.0], [0.0, 7.903, 0.0], [0.0, 0.0, 26.064]], "elements": ["Mo", "Mo", "Mo", "Mo", "N", "N", "Mo", "Mo", "Mo", "Mo", "N", "N", "Mo", "Mo", "Mo", "Mo", "N", "N", "Mo", "Mo", "Mo", "Mo", "N", "N", "Ti", "Ti", "Ti", "Ti", "N", "N", "N", "N", "Ti", "Ti", "Ti", "Ti", "N", "N", "N", "N", "Ti", "Ti", "Ti", "Ti", "N", "N", "N", "N", "Ti", "Ti", "Ti", "Ti", "N", "N", "N", "N"], "positions_angstrom": [[2.125, 0.014, 5.732], [2.125, 4.14, 5.71], [0.0, 1.969, 5.732], [0.001, 5.746, 5.711], [2.124, 2.104, 5.5], [0.001, 7.781, 5.5], [0.0, 3.841, 7.729], [0.0, 0.11, 7.729], [2.124, 6.038, 7.729], [2.124, 1.866, 7.729], [0.0, 5.928, 7.729], [2.124, 3.952, 7.729], [2.125, 7.754, 9.854], [2.126, 4.051, 9.93], [-0.002, 2.132, 9.857], [-0.0, 5.835, 9.929], [2.122, 1.944, 9.843], [0.001, 0.04, 9.844], [-0.0, 3.759, 11.935], [0.0, 0.094, 11.999], [2.124, 6.131, 11.935], [2.124, 1.892, 11.999], [0.001, 5.889, 11.998], [2.124, 4.001, 11.998], [0.0, 1.962, 14.083], [2.124, 0.023, 14.082], [-0.001, 5.942, 14.096], [2.123, 3.946, 14.095], [0.0, 0.007, 14.188], [2.123, 5.935, 14.145], [-0.0, 3.953, 14.145], [2.124, 1.978, 14.187], [2.124, 1.98, 16.296], [-0.0, 0.005, 16.295], [2.124, 5.934, 16.295], [0.0, 3.954, 16.295], [0.0, 1.981, 16.263], [2.124, 0.004, 16.263], [0.0, 5.928, 16.265], [2.124, 3.961, 16.265], [-0.0, 1.98, 18.441], [2.123, 0.004, 18.441], [-0.0, 5.932, 18.441], [2.123, 3.956, 18.441], [-0.0, 0.004, 18.441], [2.123, 5.932, 18.441], [-0.0, 3.956, 18.441], [2.123, 1.98, 18.441], [2.123, 1.98, 20.553], [-0.0, 0.004, 20.553], [2.123, 5.932, 20.553], [-0.0, 3.956, 20.553], [-0.0, 1.98, 20.553], [2.123, 0.004, 20.553], [-0.0, 5.932, 20.553], [2.123, 3.956, 20.553]]}, "work_of_adhesion_is_capped": "The calculated work to part is larger than the metal's own work of cohesion, so the work of adhesion is the latter. The work to part is the interface's, and a margin of under about 0.1 J/m² doesn't settle which would break first.", "notes_on_the_results": {"warnings": ["To fit the cell, the film's area is reduced by over 5%. The metal's surface energy is that strained film's. The comparison with measurements used unstrained ones, so it doesn't test this one.", "The work to part, the contact angle and any cap on the work of adhesion are the strained film's too. A thick film or a drop would shed the strain, and its values would need a less strained cell."]}, "run_times": ["search of a film's placings with PET-MAD (56 atoms): 33 s on 16 vCPUs (AMD EPYC).", "r²SCAN+rVV10 relaxation of a slab, 5 runs (24 to 56 atoms): 31 to 177 s each on 16 vCPUs (AMD EPYC, Intel Xeon).", "r²SCAN+rVV10 relaxation of a metal's crystal and slab, 2 runs (16 atoms): 81 to 108 s each on 16 vCPUs (Intel Xeon)."]}